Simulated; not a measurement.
{"formula": "MgMnV5O12", "space_group": "P1", "property": "magnetic ordering temperature, exchange couplings and magnons", "method": {"name": "r²SCAN+U (U = 1.7 eV on Mn and 1 eV on V) fit to collinear orders' energies, with a classical Monte Carlo", "program": "The DFT code and UppASD 6.0.2", "known_error": "On oxides and fluorides with a U it was mostly too low, and came within a quarter of the measured ordering temperature for 7 of 9 in our first test but only 1 of 11 in a second, where it gave 0.1 to 2 times the measured one, and it was far too high for a ferromagnetic iodide."}, "notes": ["The Curie–Weiss temperature is much rougher than an ordering temperature, and can have the wrong sign where couplings compete.", "A coupling's neighbours are the number of such pairs that an atom of its first site has, on average.", "With a U the couplings and magnons may still be too strong. Classical spins order too low, which can hide that in the temperature.", "An element's sites are numbered as they come in the structure.", "The remaining notes are on the crystal's structure and ground state.", "In our tests on oxides, the gap in r²SCAN with a U missed measured ones by 0.5 eV on average, and was about as often too wide as too narrow.", "r²SCAN+U can choose the wrong magnetic order, or give one to a crystal that really has none."], "values": {"curie_temperature_K": 115, "mean_field_temperature_K": 193, "curie_weiss_temperature_K": 81, "model_keeps_the_order": true, "magnon_bandwidth_meV": 147, "spin_wave_stiffness_meV_Å2": 76, "exchange_stiffness_pJ_per_m": 1.3, "mean_spins_with_what_they_induce_μB": {"Mn": 5.0, "V1": 1.0, "V2": 2.0, "V3": 1.0, "V4": 1.0}, "chief_couplings": [{"pair": "Mn–V4", "distance_Å": 3.05, "neighbours": 1, "J_meV": 7.7}, {"pair": "Mn–V4", "distance_Å": 5.93, "neighbours": 1, "J_meV": -0.32}, {"pair": "Mn–V4", "distance_Å": 6.08, "neighbours": 1, "J_meV": 0.27}, {"pair": "Mn–V3", "distance_Å": 3.14, "neighbours": 1, "J_meV": 13.9}, {"pair": "Mn–V3", "distance_Å": 4.86, "neighbours": 1, "J_meV": -0.21}, {"pair": "Mn–V3", "distance_Å": 5.15, "neighbours": 1, "J_meV": -1.5}, {"pair": "Mn–V2", "distance_Å": 3.14, "neighbours": 1, "J_meV": 6.3}, {"pair": "Mn–V2", "distance_Å": 3.17, "neighbours": 1, "J_meV": 3.3}, {"pair": "Mn–V2", "distance_Å": 5.72, "neighbours": 1, "J_meV": -0.38}, {"pair": "Mn–V2", "distance_Å": 5.74, "neighbours": 1, "J_meV": -0.6}, {"pair": "V1–V3", "distance_Å": 3.17, "neighbours": 1, "J_meV": 11.4}, {"pair": "V1–V3", "distance_Å": 3.29, "neighbours": 1, "J_meV": 3.6}, {"pair": "V1–V3", "distance_Å": 5.62, "neighbours": 1, "J_meV": 0.16}, {"pair": "V1–V3", "distance_Å": 5.72, "neighbours": 1, "J_meV": 0.24}, {"pair": "V1–V2", "distance_Å": 3.23, "neighbours": 1, "J_meV": 0.6}, {"pair": "V1–V2", "distance_Å": 4.85, "neighbours": 1, "J_meV": 1.6}, {"pair": "V1–V2", "distance_Å": 4.99, "neighbours": 1, "J_meV": 0.25}, {"pair": "V1–V2", "distance_Å": 5.19, "neighbours": 1, "J_meV": 0.7}, {"pair": "V1–V2", "distance_Å": 5.99, "neighbours": 1, "J_meV": 1.0}, {"pair": "V1–V2", "distance_Å": 6.16, "neighbours": 1, "J_meV": 0.9}, {"pair": "V1–V4", "distance_Å": 3.43, "neighbours": 1, "J_meV": 6.6}, {"pair": "V1–V4", "distance_Å": 3.96, "neighbours": 1, "J_meV": 0.6}, {"pair": "V1–V4", "distance_Å": 4.96, "neighbours": 1, "J_meV": 0.17}, {"pair": "V1–V4", "distance_Å": 5.87, "neighbours": 1, "J_meV": 0.37}, {"pair": "V1–V4", "distance_Å": 6.55, "neighbours": 1, "J_meV": 0.14}, {"pair": "V1–V4", "distance_Å": 6.69, "neighbours": 1, "J_meV": 0.13}, {"pair": "V2–V3", "distance_Å": 3.47, "neighbours": 1, "J_meV": 15.2}, {"pair": "V2–V3", "distance_Å": 3.6, "neighbours": 1, "J_meV": 10.1}, {"pair": "V2–V3", "distance_Å": 5.69, "neighbours": 1, "J_meV": 0.18}, {"pair": "V2–V4", "distance_Å": 3.5, "neighbours": 1, "J_meV": 18.0}, {"pair": "V2–V4", "distance_Å": 3.56, "neighbours": 1, "J_meV": 10.7}, {"pair": "V2–V4", "distance_Å": 5.19, "neighbours": 1, "J_meV": 0.31}, {"pair": "V2–V4", "distance_Å": 5.76, "neighbours": 1, "J_meV": 0.16}, {"pair": "Mn–V1", "distance_Å": 3.52, "neighbours": 1, "J_meV": -0.6}, {"pair": "Mn–V1", "distance_Å": 3.52, "neighbours": 1, "J_meV": 0.47}, {"pair": "Mn–V1", "distance_Å": 5.4, "neighbours": 1, "J_meV": 0.33}, {"pair": "V3–V4", "distance_Å": 4.21, "neighbours": 1, "J_meV": 0.7}, {"pair": "V3–V4", "distance_Å": 6.19, "neighbours": 1, "J_meV": -0.16}, {"pair": "V3–V4", "distance_Å": 6.53, "neighbours": 1, "J_meV": -0.31}, {"pair": "V1–V1", "distance_Å": 5.45, "neighbours": 2, "J_meV": 0.6}, {"pair": "V2–V2", "distance_Å": 5.45, "neighbours": 2, "J_meV": 0.8}, {"pair": "V3–V3", "distance_Å": 5.45, "neighbours": 2, "J_meV": 0.47}]}, "structure": {"cell": {"a": 5.445, "b": 6.962, "c": 6.969, "alpha": 75.35, "beta": 71.5, "gamma": 71.47}, "sites": [["Mg", "1a", -0.0058, 0.0055, -0.0047], ["Mn", "1a", 0.9957, 0.6193, 0.381], ["V", "1a", 0.0057, 0.5415, 0.8983], ["V", "1a", 0.4973, 0.8084, 0.1947], ["V", "1a", 0.4878, 0.3426, 0.1075], ["V", "1a", 0.5294, 0.8782, 0.6647], ["V", "1a", 0.9868, 0.1007, 0.4675], ["O", "1a", 0.0665, 0.3226, 0.3292], ["O", "1a", 0.0917, 0.9318, 0.2925], ["O", "1a", 0.1359, 0.0214, 0.6691], ["O", "1a", 0.3526, 0.458, 0.8812], ["O", "1a", 0.4098, 0.8645, 0.9328], ["O", "1a", 0.4191, 0.5409, 0.2496], ["O", "1a", 0.5643, 0.7535, 0.463], ["O", "1a", 0.5705, 0.0731, 0.143], ["O", "1a", 0.6491, 0.121, 0.5611], ["O", "1a", 0.8591, 0.326, 0.9735], ["O", "1a", 0.8981, 0.6897, 0.6759], ["O", "1a", 0.9002, 0.7203, 0.0768]], "relaxed_in": "r²SCAN+U (U = 1.7 eV on Mn and 1 eV on V)", "starting_structure": "a calculated one from the Materials Project"}, "ground_state": {"method": "r²SCAN+U", "program": "dft", "energy_above_hull_meV_per_atom": 76, "magnetic_order": "ferromagnetic"}, "notes_on_the_results": {"notes": ["The couplings are from the energies of collinear orders, with the relaxed crystal held. 180 runs were made, in cells of up to 38 atoms, of which 13 are left out, for moments that changed their sizes or directions. The k-meshes have 48 to 96 points.", "They are fitted to E = −Σ J e·e over pairs of unit vectors, so a positive J favours parallel spins. There are 91 couplings, out to 7.5 Å, which take in those of longer bonds. Of the couplings, 49 are too small to tell from none, and taken as none. The fit has no separate term for 9 bonds within that reach, the shortest at 7.17 Å, so their couplings are either missing or taken in by others. The fit misses the energies by 0.14 meV per spin, where those energies span 36 meV per spin.", "All of one atom's couplings add up to: Mn +28.7, V1 +29.8, V2 +69.9, V3 +54.3, V4 +45.1 meV.", "In the model this order is stable against every small turn, so no spiral, canting or other order lies lower.", "The magnons are from linear spin-wave theory without anisotropy. Their stiffness is the geometric mean of three principal values that run from 52 to 120 meV Å².", "With the same couplings, quantum spins that all had one S would have mean-field and Curie–Weiss temperatures (S + 1)/S times as large as these classical ones. But the model's moments differ in size, and if the real spins do too, no such factor holds."]}, "run_times": {"this_property": ["r²SCAN+U single point, 180 runs (spin-polarised): from 22 s (19 atoms, 96 k-points) to 3.1 min (38 atoms, 60 k-points) on 16 vCPUs, summing to 3.6 h.", "UppASD, classical Heisenberg Monte Carlo temperature scan with the model's ground state and spin waves (5 spins and 42 couplings per cell, supercells of some thousands of spins): 27 s on 16 vCPUs (AMD EPYC).", "Together these used 58 vCPU-hours."]}}